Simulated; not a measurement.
{"fragment": "Mo((CH3)3CN)2(N(CH3)2)2", "formula": "MoC12H30N4", "covered_by": "O*, 8 in the cell, or 4.6 a nm²", "face": "Mo(110)", "about": "Part of a network of reactions for the thermal atomic layer deposition of Mo on itself. The slab was cut from the crystal at rev-vdW-DF2's lattice (a = 3.149 Å), and is 6.7 Å thick, with its lowest 50% of atoms held. In rev-vdW-DF2's tests of this slab with Cl, CO and an adatom, a finer k-mesh than the energies' moved an energy of adsorption by up to 0.03 eV (1.5%), a wider cell (where the site was the same) by 0.02 eV (0.8%), and more held layers by 0.02 eV (0.9%), where the percentages are of those energies' mean size. ", "method": "Plane-wave PAW DFT in our DFT code. rev-vdW-DF2 made the structures and vibrations, from starts that learned potentials proposed, and r²SCAN+rVV10, optB88-vdW and RPBE are single points on those structures. optB88-vdW is close kin to rev-vdW-DF2, so their agreement shows little. RPBE has no dispersion, so it binds large fragments too weakly, to the slab and to each other. A star marks what is adsorbed. Energies are electronic, with no zero-point energy unless they say so. PET-MAD ran with D3 dispersion. The slab is Mo100, with its lowest 50 atoms held, in a cell of 1.75 nm² by 25 Å, with a dipole correction. Its k-mesh is 2×2 shifted for structures and 3×3 for energies, which are extrapolated from a Gaussian smearing of 0.2 eV. Each energy had a search for lower electronic states. rev-vdW-DF2's also tested for a magnet, and the other methods have spin only where it found one. In a bond or a structure the slab's atoms are marked (s) and the layer's (l), and z is from the slab's highest atom under the layer alone. Atoms count as bonded within 1.22 times the sum of their covalent radii plus 0.1 Å, and hollows of different stacking aren't told apart. Wavenumbers are with the slab held still, so by the reduced mass the stretch of a bond to one of its atoms is too low, by up to about half where that atom is much the lighter. The layer is held still too, so the stretch of a heavy atom's bond to one of its light atoms can be several times too low. The layer's copies are spectators, and whatever the equation names is added to them. Every structure has that same count, which stay whole on the slab but are arranged anew, and its energy is taken against the layer alone, as its own search arranged it, which needn't be the lowest way. What is added can squeeze the spectators into the rest of a small cell, which can cost more than on a wide face at this coverage. Only a metal atom that is added, bare or in a complex, may bond to spectators, and not if one of its ligands is their like. Any other bond to one counts as another species, and so as another step. Whether such a layer would form, or last at a process's temperature, isn't tested here.", "the_layer_alone_in_rev-vdW-DF2": {"copies_by_their_bonds": {"O to 3 Mo": 8}}, "known_errors": ["Against 9 binding energies of H, O and small molecules on Ru, Rh and Ir, derived from measurements, the mean absolute error was 0.33 eV (29% of the mean size) in rev-vdW-DF2, 0.49 (43%) in r²SCAN+rVV10, 0.33 (29%) in optB88-vdW and 0.29 (25%) in RPBE. In rev-vdW-DF2, all of them were too strong. RPBE's error is mostly that of NH₃ and two alkanes, which it binds too weakly or not at all. In rev-vdW-DF2, 7 differences between them of over 0.2 eV (0.61 on average) were 25% off, and 100% had the right sign. So rev-vdW-DF2 missed our pass mark (0.2 eV and 25%, with differences under 50% off and 85% right in sign). Trends between faces are barely tested. No measured case had a halogen, a precursor or a large ligand, or was on Mo or a compound.", "In all 26 whole reactions that were checked against tabulated enthalpies (of metal halides, carbonyls and RuO₄), all four methods put the way from the gaseous precursor to the film too far uphill, by a mean 1.6 to 1.9 eV a molecule (47% to 57% of the mean size). Their spread doesn't show this error, and how it's shared among the steps is unknown.", "That check is of clean faces. Among spectators only two values were checked, water's binding among O on Ru and CO's barrier to burning among O on Rh (with 0.44 of a layer, against the measured 0.5), and the mean absolute error was 0.18 eV (20% of the mean size) in rev-vdW-DF2, 0.33 (37%) in r²SCAN+rVV10, 0.18 (21%) in optB88-vdW and 0.27 (30%) in RPBE. These are too few for a pass.", "A lower arrangement may exist. A fragment that is no step's reactant has seldom had such a start.", "Of 161 random states and tops on covered faces, a search twice as long from another seed found one lower by over 0.1 eV for 29 (18%), by 1.12 eV at most, and only a higher one for 25. It found one for 1 of the 2 that had none.", "In 14 random cases with no spin in the narrower cells, VASP's r²SCAN+rVV10 gave the saddles' heights over their two ends within 0.008 eV of this program's on average (1.0% of their mean size), and 0.04 eV at worst."], "search": "The learned potential PET-MAD relaxed 56 starts, and then 32 changes to the lowest. The starts brought the free molecule down onto the layer or into a hole in it, or took its poses from the clean face, so a lower form may lie behind a barrier. Some were set aside, as it broke up (1 start). Another learned potential relaxed the lowest again. DFT relaxed 5 of the proposed structures. The given state is from one that was taken from the path of a step.", "reaction": "Mo((CH3)3CN)2(N(CH3)2)2(g) → Mo((CH3)3CN)2(N(CH3)2)2*", "its_energy_eV": {"covered": {"rev-vdW-DF2": -4.09, "r²SCAN+rVV10": -4.72, "optB88-vdW": -4.17, "RPBE": 0.4, "range": "5.12 eV, 153% of their mean size (0.63 eV without RPBE)", "signs": "differ, but only by RPBE's"}, "clean": {"rev-vdW-DF2": -4.68, "r²SCAN+rVV10": -5.28, "optB88-vdW": -4.69, "RPBE": -0.43}}, "rise_from_the_clean_face_eV": {"rev-vdW-DF2": 0.59, "r²SCAN+rVV10": 0.56, "optB88-vdW": 0.51, "RPBE": 0.83, "range": "0.32 eV, 51% of their mean size (0.08 eV without RPBE)", "signs": "agree"}, "entrance": "PET-MAD pressed the molecule through the layer onto the slab and lifted it off in several ways, and DFT relaxed only the highest point of the lowest one or two, with the height of its centre held and springs that keep its bonds from stretching far, which can raise it. A point whose layer then moved by over 0.8 Å is passed over, so the easiest way in may be lower. It lay 2.3 Å from the slab, and at -0.56 eV against the free molecule in rev-vdW-DF2. So no clear barrier over the gas was seen, but the potential may hide one further in.", "in_rev-vdW-DF2": {"bonded": "Mo to 4 Mo; N to 1 Mo (×4)", "bonded_on_the_clean_face": "Mo to 4 Mo; N to 1 Mo (×4)", "bonds_to_the_slab_Å": {"Mo1–Mo(s)": [2.66, 2.67, 2.8, 2.83], "N15–Mo(s)": [1.99], "N29–Mo(s)": [1.95], "N34–Mo(s)": [2.22], "N43–Mo(s)": [2.22]}, "own_bonds_Å": {"C2–C6": 1.54, "C6–C7": 1.54, "C6–C11": 1.54, "Mo1–N15": 2.06, "C6–N15": 1.49, "C16–C20": 1.54, "C20–C21": 1.54, "C20–C25": 1.54, "Mo1–N29": 2.12, "C20–N29": 1.5, "Mo1–N34": 2.19, "C30–N34": 1.46, "N34–C35": 1.47, "Mo1–N43": 2.19, "C39–N43": 1.47, "N43–C44": 1.46}, "bader_charge_e": -1.35, "bader_charges_e": {"Mo1": 1.18, "C2": 0.02, "C6": 0.34, "C7": 0.01, "C11": 0.02, "N15": -1.11, "C16": 0.03, "C20": 0.34, "C21": 0.03, "C25": 0.01, "N29": -1.11, "C30": 0.27, "N34": -1.1, "C35": 0.29, "C39": 0.28, "N43": -1.1, "C44": 0.27}, "work_function_eV": {"the_layer_alone": 5.01, "with_it": 3.79}, "wavenumbers_cm-1": "53 63 69 81 92 97 113 132 134 140 173 183 189 192 195 200 202 215 230 238 242 250 253 255 266 271 277 286 294 295 297 328 334 340 348 358 368 409 414 436 441 490 496 499 513 524 530 536 551 764 771 882 883 886 886 895 909 912 917 929 937 990 996 1000 1000 1003 1005 1056 1057 1104 1104 1115 1116 1137 1141 1167 1170 1173 1175 1187 1189 1327 1331 1331 1335 1351 1356 1361 1364 1387 1389 1398 1400 1406 1410 1416 1417 1418 1421 1424 1427 1431 1435 1439 1440 1445 1453 1461 1473 1475 1484 2793 2799 2832 2850 2867 2876 2878 2881 2891 2900 2905 2918 2921 2933 2936 2953 2983 2984 2987 2995 2999 3001 3002 3007 3069 3075 3077 3081 3087 3090", "to_the_nearest_spectators_Å": ["H40–O(l) 2.33", "H38–O(l) 2.35", "H13–O(l) 2.42"], "structure_Å": "Mo1 0.00 0.00 2.06; C2 -2.51 3.22 3.45; H3 -3.03 3.54 4.37; H4 -3.16 3.51 2.60; H5 -1.58 3.78 3.38; C6 -2.35 1.69 3.47; C7 -1.52 1.24 4.68; H8 -1.45 0.14 4.72; H9 -1.98 1.58 5.62; H10 -0.50 1.65 4.64; C11 -3.79 1.16 3.63; H12 -3.86 0.09 3.86; H13 -4.39 1.36 2.72; H14 -4.28 1.70 4.46; N15 -1.68 1.18 2.23; C16 3.86 -1.24 3.60; H17 4.00 -0.16 3.67; H18 4.44 -1.61 2.74; H19 4.30 -1.69 4.50; C20 2.39 -1.70 3.49; C21 2.48 -3.24 3.55; H22 1.52 -3.75 3.57; H23 3.03 -3.52 4.47; H24 3.07 -3.62 2.70; C25 1.60 -1.17 4.69; H26 2.05 -1.50 5.64; H27 0.56 -1.54 4.67; H28 1.58 -0.07 4.70; N29 1.73 -1.22 2.24; C30 0.67 3.11 2.51; H31 0.50 3.20 3.60; H32 -0.32 3.26 2.03; H33 1.37 3.93 2.25; N34 1.23 1.81 2.14; C35 2.56 1.76 2.75; H36 2.49 1.78 3.86; H37 3.16 2.65 2.46; H38 3.09 0.86 2.45; C39 -0.78 -3.03 2.70; H40 0.25 -3.21 2.37; H41 -1.42 -3.88 2.39; H42 -0.80 -3.01 3.81; N43 -1.28 -1.77 2.14; C44 -2.68 -1.69 2.55; H45 -3.16 -0.79 2.14; H46 -3.24 -2.61 2.25; H47 -2.78 -1.63 3.66; Mo(s) -1.75 1.22 0.25; Mo(s) -0.92 -1.40 -0.02; Mo(s) 1.00 1.32 -0.02; Mo(s) 1.80 -1.27 0.29; O(l) 1.34 -4.82 1.08; O(l) 4.95 0.34 1.11; O(l) -5.80 0.22 1.13"}, "run_times": ["a search for a fragment's layers with the learned potential PET-MAD (137 atoms): 3,365 s on 16 vCPUs (AMD EPYC).", "anneals by molecular dynamics, and relaxations with a learned potential, and not DFT (108 atoms): 168 s on one shared H100.", "relaxations with a learned potential, and not DFT, 2 runs (108 to 155 atoms): 2 s each on one shared H100.", "rev-vdW-DF2 relaxation of a slab in our DFT code, 9 runs (108 to 155 atoms): 84 to 793 s each on 16 vCPUs (AMD EPYC).", "rev-vdW-DF2 single point on a slab in our DFT code, with a search for lower electronic states, 4 runs (108 atoms): 52 to 416 s each on 16 vCPUs (AMD EPYC).", "a search for a fragment's poses with the learned potential PET-MAD (147 atoms): 1,526 s on 16 vCPUs (AMD EPYC).", "a search for a fragment's poses among spectators with the learned potential PET-MAD, 2 runs (155 atoms): 1,570 to 2,257 s each on 16 vCPUs (AMD EPYC).", "r²SCAN+rVV10 single point on a slab in our DFT code, with a search for lower electronic states, 4 runs (108 to 155 atoms): 346 to 555 s each on 16 vCPUs (AMD EPYC).", "optB88-vdW single point on a slab in our DFT code, with a search for lower electronic states, 4 runs (108 to 155 atoms): 77 to 229 s each on 16 vCPUs (AMD EPYC).", "RPBE single point on a slab in our DFT code, with a search for lower electronic states, 4 runs (108 to 155 atoms): 105 to 161 s each on 16 vCPUs (AMD EPYC).", "a run of our DFT code that needed more memory, 3 runs (108 to 155 atoms): 247 to 371 s each on 16 vCPUs (AMD EPYC).", "rev-vdW-DF2 single point on a slab in our DFT code, with a search for lower electronic states, 3 runs (108 to 155 atoms): 292 to 520 s each on 32 vCPUs (AMD EPYC).", "rev-vdW-DF2 force constants of an adsorbate by finite differences in our DFT code, 8 runs (155 atoms): 1,483 to 2,473 s each on 16 vCPUs (AMD EPYC, Intel Xeon).", "rev-vdW-DF2 relaxation with a molecule's height held in our DFT code, with the learned potential PET-MAD choosing the steps, 2 runs (155 atoms): 744 to 1,005 s each on 16 vCPUs (AMD EPYC)."]}